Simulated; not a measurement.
{"formula": "ScMnRuH6", "space_group": "F-43m", "property": "relaxed structure and formation energy", "method": {"name": "r²SCAN", "program": "dft", "known_error": "On magnetic metals in our tests, it missed measured formation enthalpies by 0.08 eV per atom and volumes by 2% on average. Its competing phases and elements may have used any of our builds. Put on one zero, their energies agreed within 0.13 meV per atom in nine of ten, but about one magnetic run in fifty ended in another state."}, "notes": ["A learned potential took the relaxation's first steps, and DFT finished it. No distortion of lower symmetry was looked for, except any that an order of spins or orbitals brings, so the crystal may be unstable against one.", "The hull is built from a list of measured and predicted phases of these elements, in the same method. Most of those were relaxed by a learned potential and then loosely by DFT, which in a few left the potential's cell as it was.", "In our tests the cohesive energies of 22 transition metals missed by 0.4 eV per atom on average, and a compound carries its elements' errors in proportion.", "The states at the Fermi level are averaged over about 0.1 eV.", "The formation energy leaves out zero-point energy, which matters with so much hydrogen.", "Our list of phases has no other structure of this formula, so none was compared.", "r²SCAN can give a metal moments that are too large, or that the real one lacks, and can choose the wrong order."], "values": {"formation_energy_eV_per_atom": -0.352, "energy_above_hull_meV_per_atom": 0, "cohesive_energy_eV_per_atom": 3.42, "band_gap_eV": 0.0, "states_at_fermi_level_per_eV_per_atom": 0.26, "unenhanced_sommerfeld_coefficient_mJ_per_K2_per_mol_of_atoms": 0.62, "density_g_per_cm3": 4.78, "volume_Å3_per_atom": 8.0, "magnetic_order": "ferromagnetic", "kind_of_order_is_decided_in_this_method": true, "net_moment_μB_per_formula_unit": 4.02, "dimensions_of_bonding": 3, "is_polar": false, "nearest_neighbours_Å": {"Ru–H": 1.69, "Mn–H": 2.33, "Sc–H": 2.33}, "neighbours": {"Sc": "12 H at 2.33 Å, 4 Ru at 2.86 Å and 6 Mn at 3.30 Å [ScH₁₂ cuboctahedron]", "Mn": "12 H at 2.33 Å, 4 Ru at 2.86 Å and 6 Sc at 3.30 Å [MnH₁₂ cuboctahedron]", "Ru": "6 H at 1.69 Å, 4 Mn at 2.86 Å and 4 Sc at 2.86 Å [RuH₆ octahedron]", "H": "1 Ru at 1.69 Å, 2 Mn at 2.33 Å and 2 Sc at 2.33 Å"}, "lowest_mixture_of_other_formulas": [{"formula": "ScRuH4", "space_group": "Cmc2_1", "share_of_atoms": 0.667, "formation_energy_eV_per_atom": -0.45, "structure_is_by_analogy": true}, {"formula": "MnH2", "space_group": "Fm-3m", "share_of_atoms": 0.333, "formation_energy_eV_per_atom": -0.042, "structure_is_by_analogy": true}], "energy_above_that_mixture_meV_per_atom": -38}, "structure": {"cell": {"a": 6.603}, "sites": [["Sc", "4a", 0, 0, 0], ["Mn", "4b", 0.5, 0.5, 0.5], ["Ru", "4c", 0.25, 0.25, 0.25], ["H", "24g", 0.506, 0.25, 0.25]], "relaxed_in": "r²SCAN", "before_relaxation": {"source": "a calculated one, made by putting other elements into a structure from the Materials Project or the Crystallography Open Database and relaxing it with the learned potential PET-OMat", "space_group": "F-43m", "cell": {"a": 6.617}, "sites": [["Sc", "4a", 0, 0, 0], ["Mn", "4b", 0.5, 0.5, 0.5], ["Ru", "4c", 0.25, 0.25, 0.25], ["H", "24g", 0.5088, 0.25, 0.25]]}}, "notes_on_the_results": {"notes": ["Through its 12 H, Sc shares faces with 6 Mn and 4 Ru, and corners with 12 Sc. Through its 12 H, Mn shares faces with 6 Sc and 4 Ru, and corners with 12 Mn. Through its 6 H, Ru shares faces with 4 Sc and 4 Mn.", "The formation energy is relative to hcp Sc (ferromagnetic in r²SCAN, unlike the real metal; the moments lower that metal by about 40 meV per Sc atom), antiferromagnetic δ-Mn (lower in r²SCAN than its usual form), hcp Ru and H₂ molecules.", "Its electrons could fill whole bands, but these overlap the next by at least 1.07 eV."]}, "run_times": {"relaxation_and_ground_state": ["r²SCAN single point, 6 runs (9 atoms, spin-polarised): from 8 s (5×5×5 k-mesh) to 24 s (12×12×12 k-mesh) on 4 vCPUs (Intel Xeon), summing to 76 s.", "r²SCAN single point, 6 runs (spin-polarised): from 6 s (18 atoms, 784 k-points) to 24 s (36 atoms, 216 k-points, light settings) on 16 vCPUs, summing to 1.7 min.", "r²SCAN relaxation (9 atoms, 8×8×8 k-mesh, spin-polarised, 5 steps): 19 s on 4 vCPUs (Intel Xeon).", "r²SCAN relaxation, 2 runs (spin-polarised): 18 s (18 atoms, 256 k-points, 7 steps) and 30 s (36 atoms, 128 k-points, 6 steps) on 16 vCPUs (Intel Xeon).", "r²SCAN single point with band energies (9 atoms, 12×12×12 k-mesh, bands at 108 k-points, spin-polarised): 6 s on 16 vCPUs (AMD EPYC).", "r²SCAN single point with band energies, 2 runs (9 atoms, 12×12×12 k-mesh, spin-polarised): 14 s (bands at 12 k-points) and 14 s (bands at 15 k-points) on 4 vCPUs (Intel Xeon).", "Together these used 50 vCPU-minutes."]}}